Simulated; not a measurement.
{"formula": "CsRbIn2Cl8", "space_group": "I-4", "property": "electric field gradients and quadrupole couplings", "method": {"name": "r²SCAN+rVV10", "program": "dft", "known_error": "In our tests on 74 crystals, 83 quadrupole couplings of various elements lay typically 10% from the measured ones, and within 25% four times in five, though small ones can be far off."}, "notes": ["The gradients are for atoms at rest. Vzz is the tensor's principal value of largest size. A coupling is the size of eQVzz/h, for the isotope's tabulated quadrupole moment Q (Stone, IAEA, INDC(NDS)-0833, 2021). A site's number counts its element's sites in the structure's order.", "Spin–orbit coupling is left out, which can move the gradients at and beside In. In our tests it moved some heavy elements' by next to nothing, and Bi's in Bi₂Se₃ by over half.", "The remaining notes are on the crystal's structure and ground state.", "The gap of a halide in r²SCAN+rVV10 is typically 25 to 35% too narrow, by our tests."], "values": {"sites": {"Cs": {"Vzz_1e21_V_per_m2": -0.03, "asymmetry": 0.0, "isotope": "133Cs", "quadrupole_coupling_size_MHz": 0.0025, "highest_NQR_line_MHz": 0.0005}, "Rb": {"Vzz_1e21_V_per_m2": 0.102, "asymmetry": 0.0, "isotope": "87Rb", "quadrupole_coupling_size_MHz": 0.328, "highest_NQR_line_MHz": 0.164}, "In1": {"Vzz_1e21_V_per_m2": 1.07, "asymmetry": 0.0, "isotope": "115In", "quadrupole_coupling_size_MHz": 19.9, "highest_NQR_line_MHz": 3.31}, "In2": {"Vzz_1e21_V_per_m2": 3.31, "asymmetry": 0.0, "isotope": "115In", "quadrupole_coupling_size_MHz": 61.7, "highest_NQR_line_MHz": 10.3}, "Cl1": {"Vzz_1e21_V_per_m2": 16.8, "asymmetry": 0.02, "Vzz_axis": "towards a neighbouring In", "isotope": "35Cl", "quadrupole_coupling_size_MHz": 33.1, "highest_NQR_line_MHz": 16.6}, "Cl2": {"Vzz_1e21_V_per_m2": 16.5, "asymmetry": 0.08, "Vzz_axis": "towards a neighbouring In", "isotope": "35Cl", "quadrupole_coupling_size_MHz": 32.7, "highest_NQR_line_MHz": 16.4}}}, "structure": {"cell": {"a": 7.131, "c": 15.53}, "sites": [["Cs", "2a", 0, 0, 0], ["Rb", "2c", 0, 0.5, 0.25], ["In", "2b", 0, 0, 0.5], ["In", "2d", 0, 0.5, 0.75], ["Cl", "8g", 0.1477, 0.2327, 0.4133], ["Cl", "8g", 0.163, 0.7281, 0.8332]], "relaxed_in": "r²SCAN+rVV10", "starting_structure": "a calculated one from the Alexandria database"}, "ground_state": {"method": "r²SCAN+rVV10", "program": "dft", "energy_above_hull_meV_per_atom": 52, "magnetic_order": "none"}, "notes_on_the_results": {"notes": ["By Löwdin's projections, Cl1's p orbital along the axis of Vzz holds 1.64 electrons, and the two across it 1.91 each on average; Cl2's p orbital along the axis of Vzz holds 1.64 electrons, and the two across it 1.92 each on average. These counts move charge from anions to cations, so they compare only between sites with like neighbours, and to about 0.03 electron. In our tests such counts followed large changes of a gradient, but not always those of about 10%."]}, "run_times": {"this_property": ["r²SCAN+rVV10 single point with electric field gradients (12 atoms, 128 k-points): 44 s on 4 vCPUs (Intel Xeon).", "r²SCAN+rVV10 single point (12 atoms, 128 k-points): 57 s on 4 vCPUs (Intel Xeon).", "Together these used 6.7 vCPU-minutes."]}}